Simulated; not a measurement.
{"formula": "HfNiP", "space_group": "P-6m2", "property": "Bader charges", "method": {"name": "r²SCAN, with Bader's analysis of the density", "program": "our DFT code", "known_error": "In our tests on over 100 crystals, our DFT code's and VASP's mean charges of an element differed by 0.01 e in the median, and by about 0.3 e at most, in perchlorates, where our DFT code's match a calculation with all the electrons."}, "notes": ["A Bader charge is not an oxidation state: in a salt it's usually smaller, and in an alloy it also counts how the atoms share the space.", "Our own script averages the atoms' charges, and gives any maximum of the density on a bond between two like atoms of a non-metal or metalloid to those atoms.", "Electrons between the atoms, as in an electride, count as an atom's unless the density has a maximum there.", "The values leave out spin–orbit coupling."], "values": {"mean_charges_e": {"Hf": 1.81, "Ni": -0.64, "P": -1.17}, "mean_basin_volumes_Å3": {"Hf": 13.0, "Ni": 13.1, "P": 16.9}}, "structure": {"cell": {"a": 3.723, "c": 3.583}, "sites": [["Hf", "1a", 0, 0, 0], ["Ni", "1d", "1/3", "2/3", 0.5], ["P", "1f", "2/3", "1/3", 0.5]], "relaxed_in": "r²SCAN", "starting_structure": "a calculated one from the Alexandria database"}, "ground_state": {"method": "r²SCAN", "program": "our DFT code", "energy_above_hull_meV_per_atom": 0, "magnetic_order": "none"}, "run_times": {"this_property": ["Our DFT code, r²SCAN single point with Bader charges (3 atoms, 6,156 k-points): 19 s on 4 vCPUs (AMD EPYC)."]}}